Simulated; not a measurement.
{"formula": "Mg8Ir2Bi3", "space_group": "Cmmm", "property": "orbital make-up of the electronic states", "method": {"name": "r²SCAN, with Löwdin's projections of the states", "program": "our DFT code", "known_error": "In our tests on 61 crystals, our DFT code and VASP agreed within 0.05 eV on a centre and 1 point on a share nine times in ten, but another choice of orbitals often changes a share by 10 to 60% of itself, and typically moves a centre by 0.1 eV, or by 0.3 for an early metal's d and 0.7 for a metal's p."}, "notes": ["Our DFT code projects the states on free atoms' orbitals, made orthogonal by Löwdin's method, and our own script averages over energy, so counts and shares are approximate.", "A shell's centre is the mean energy of the middle 80% of its filled states, over all its element's atoms, and its marks are the means around their 10% and 90% points. Its count includes its share of the bonds, so a formally empty shell has one too.", "Energies are from the Fermi level, and states are counted down to −12 eV, or −17 for Bi 6s and Bi 6p. A shell may have gaps between its marks, so its centre is a mean and needn't be a level. Weight in a distant band can pull a mark far out, and the centre too.", "Densities of states are of both spins, and are converged to about 5%, except beside narrow peaks and in dips. Those at the Fermi level are averaged over about 0.1 eV, so beside a steep edge they take in its tail.", "These states are calculated without spin–orbit coupling, which would split Bi 6p and Ir 5d."], "caution": "Some of these results are doubtful; see the notes after them.", "values": {"filled_shells": {"Ir 5d": {"electrons_per_atom": 8.8, "centre_eV": -2.07, "lower_mark_eV": -3.1, "upper_mark_eV": -1.2}, "Bi 6s": {"electrons_per_atom": 1.9, "centre_eV": -11.19, "lower_mark_eV": -12.3, "upper_mark_eV": -6.9}, "Bi 6p": {"electrons_per_atom": 4.3, "centre_eV": -2.81, "lower_mark_eV": -5.2, "upper_mark_eV": -0.6}}, "states_at_the_fermi_level_per_eV_per_atom": 0.34, "mean_states_per_eV_per_atom_in_ranges_from_the_fermi_level": {"−1.5 to 0 eV": 0.49, "−0.3 to 0 eV": 0.31, "0 to 0.3 eV": 0.32, "0 to 1.5 eV": 0.32}, "shares_at_the_fermi_level_percent": {"Bi 6p": 43, "Ir 5d": 13, "Bi 6s": 1, "the rest": 43}, "states_at_the_fermi_level_per_eV_per_atom_of_its_element": {"Ir 5d": 0.28, "Bi 6s": 0.02, "Bi 6p": 0.62}}, "structure": {"cell": {"a": 9.099, "b": 13.946, "c": 4.701}, "sites": [["Mg", "4i", 0, 0.1826, 0], ["Mg", "4i", 0, 0.376, 0], ["Mg", "8q", 0.214, 0.1497, 0.5], ["Ir", "4j", 0, 0.2856, 0.5], ["Bi", "2c", 0.5, 0, 0.5], ["Bi", "4g", 0.1775, 0, 0]], "relaxed_in": "r²SCAN", "starting_structure": "a calculated one from the Alexandria database"}, "ground_state": {"method": "r²SCAN", "program": "our DFT code", "energy_above_hull_meV_per_atom": 125, "magnetic_order": "none"}, "notes_on_the_results": {"notes": ["Within 1.5 eV of the Fermi level the density of states, per eV and atom and averaged over about 0.1 eV, is highest (0.91) at the lower end of that range. Within 1.5 eV of the Fermi level it is lowest (0.23) at +0.55 eV.", "The rest of the states lies in shells that aren't named, such as most elements' outer s, or in no orbital, as between the atoms. At the Fermi level it is so large that the named shells are a poor description. Most metals' empty p shells aren't projected on, so their neighbours' counts and shares take in part of that weight.", "The remaining notes are on the crystal's structure and ground state.", "Spin–orbit coupling takes the ground state's density of states at the Fermi level from 0.34 to 0.41 per eV per atom."]}, "run_times": {"this_property": ["Our DFT code, r²SCAN single point with density of states (13 atoms, 200 k-points, 1,134-point k-mesh for the density of states): 45 s on 16 vCPUs (Intel Xeon)."]}}